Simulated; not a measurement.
{"formula": "CsLiPuBr5", "space_group": "C2/c", "property": "band gap", "method": {"name": "HSE06, without phonons or spin–orbit coupling", "program": "dft", "known_error": "We have no test on such magnets, and in our tests on four magnetic dioxides of actinides HSE06 missed the measured gap by 0.3 eV on average."}, "notes": ["The least direct gap is taken within one spin.", "Spin–orbit coupling, which is left out, splits a partly filled f shell, and may change this gap markedly.", "Coordinates of k are in the reciprocal axes of the conventional cell.", "The remaining notes are on the crystal's structure and ground state.", "A partly filled 5f shell has several states in r²SCAN, and a calculation can end in one that is up to 0.1 eV per atom above the lowest, with another gap and another ranking of the magnetic orders.", "r²SCAN puts the filled 5f levels of plutonium too high and the empty ones too low, so the real gap may be much wider than r²SCAN's, as it was by 1.5 to 2 eV in our tests of three dioxides.", "r²SCAN+rVV10 can choose the wrong magnetic order, or give one to a crystal that really has none."], "caution": "The crystal's structure or ground state is in some doubt; see the notes after the results.", "values": {"band_gap_eV": 3.3, "gap_type": "indirect", "valence_top_at": "Γ", "conduction_bottom_at": "zone-boundary point k = (0, 1, 0)", "least_direct_gap_eV": 3.34, "least_direct_gap_at": "Γ", "band_gap_with_spin_orbit_eV": null}, "structure": {"cell": {"a": 9.26, "b": 12.861, "c": 10.528, "beta": 109.89}, "sites": [["Cs", "4e", 0, 0.3581, 0.25], ["Li", "4e", 0, 0.6904, 0.25], ["Pu", "4a", 0, 0, 0], ["Br", "4e", 0, 0.0867, 0.25], ["Br", "8f", 0.1075, 0.2024, 0.6035], ["Br", "8f", 0.193, 0.4218, 0.9396]], "relaxed_in": "r²SCAN+rVV10", "starting_structure": "a calculated one from the Alexandria database"}, "ground_state": {"method": "r²SCAN+rVV10", "program": "dft", "energy_above_hull_meV_per_atom": 61, "band_gap_eV": 0.94, "band_gap_with_spin_orbit_eV": 0.83, "magnetic_order": "ferromagnetic", "kind_of_order_is_decided_in_this_method": false}, "notes_on_the_results": {"notes": ["Both edges belong to the majority spin.", "HSE06 with spin–orbit coupling isn't set up here for magnets. The change that the coupling makes in r²SCAN+rVV10 would leave a gap of 3.19 eV, but what it does to this partly filled shell there needn't hold in HSE06.", "The remaining notes are on the crystal's structure and ground state.", "The ground state's moments on plutonium are the spins alone, without the orbital moments that spin–orbit coupling brings. The real moments on plutonium, and their order, may be quite different, or they may vanish.", "The magnetic order is undecided, since the lowest states are too close to rank with confidence.", "A run with spin–orbit coupling can settle in several states, so it was started both afresh and from the saved density of a run without the coupling. The two ended 5 meV per Pu atom apart, which is too close to rank. The values with the coupling are those of the start from the density, and the fresh start had a gap of 0.72 eV. These starts can't rule out a still lower state. Each run that read the density was on the DFT code, and its time includes a repeat of the run that saved it."]}, "run_times": {"this_property": ["HSE06 single point with band energies, 2 runs (16 atoms, 18 k-points, bands at 4 k-points, spin-polarised): 4.9 to 11 min each on 32 vCPUs.", "PBEsol+U single point, 2 runs (16 atoms, 9 k-points, spin-polarised): 21 to 64 s each on 4 vCPUs (Intel Xeon).", "PBEsol+U search for the lowest filling of the orbitals (16 atoms, 9 k-points, spin-polarised, light settings): 1.9 min on 4 vCPUs (Intel Xeon).", "Together these used 8.7 vCPU-hours."]}}